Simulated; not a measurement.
{"formula": "Ag3OsCl2F6", "space_group": "C2/m", "property": "electric field gradients and quadrupole couplings", "method": {"name": "r²SCAN", "program": "dft", "known_error": "These runs use the DFT code's usual PAW data, as the ground state did."}, "notes": ["The gradients are for atoms at rest. Vzz is the tensor's principal value of largest size. A coupling is the size of eQVzz/h, for the isotope's tabulated quadrupole moment Q (Stone, IAEA, INDC(NDS)-0833, 2021). A site's number counts its element's sites in the structure's order.", "Spin–orbit coupling is left out, which can move the gradients at and beside Os. In our tests it moved some heavy elements' by next to nothing, and Bi's in Bi₂Se₃ by over half.", "We haven't compared a gradient at Os with measurement, so the known error doesn't cover it.", "The gradients are those of the magnetic state, whose order, uneven filling of the orbitals or slight distortion can give a site a gradient or an asymmetry that the structure's symmetry forbids. Where it makes a site's atoms differ, the largest is given. An NQR line leaves out the hyperfine field of that order, which would split it.", "The gradient at Os depends on how its open d shell is filled, which spin–orbit coupling, left out here, can change. In our tests on four salts of Fe with nearly degenerate d orbitals, the splittings were mostly 1.6 to 3 times too large.", "The remaining notes are on the crystal's structure and ground state.", "With spin–orbit coupling a gap in r²SCAN is usually too narrow, so it needn't be nearer the real one than the gap without.", "The magnetic orders were compared without spin–orbit coupling, which is strong on Os, and can change which is lowest.", "r²SCAN can choose the wrong magnetic order, or give one to a crystal that really has none."], "caution": "Some of these results are doubtful; see the notes after them.", "values": {"sites": {"Ag1": {"Vzz_1e21_V_per_m2": -10.6, "asymmetry": 0.59}, "Ag2": {"Vzz_1e21_V_per_m2": -12.7, "asymmetry": 0.29}, "Os": {"Vzz_1e21_V_per_m2": 5.05, "asymmetry": 0.89, "Vzz_axis": "at 52° to its shortest bond (to F)", "isotope": "189Os", "quadrupole_coupling_size_MHz": 105, "highest_NQR_line_MHz": 59.1}, "Cl": {"Vzz_1e21_V_per_m2": -7.8, "asymmetry": 0.99, "isotope": "35Cl", "quadrupole_coupling_size_MHz": 15.4, "highest_NQR_line_MHz": 8.87}, "F1": {"Vzz_1e21_V_per_m2": 12.8, "asymmetry": 0.02}, "F2": {"Vzz_1e21_V_per_m2": 13.4, "asymmetry": 0.17}}}, "structure": {"cell": {"a": 13.401, "b": 6.974, "c": 4.568, "beta": 92.09}, "sites": [["Ag", "2a", 0, 0, 0], ["Ag", "4f", 0.25, 0.25, 0.5], ["Os", "2d", 0, 0.5, 0.5], ["Cl", "4i", 0.1817, 0, 0.1661], ["F", "4i", 0.3865, 0, 0.7342], ["F", "8j", 0.063, 0.3045, 0.7277]], "relaxed_in": "r²SCAN", "starting_structure": "a calculated one from the Alexandria database"}, "ground_state": {"method": "r²SCAN", "program": "dft", "energy_above_hull_meV_per_atom": 4, "magnetic_order": "antiferromagnetic"}, "notes_on_the_results": {"notes": ["By Löwdin's projections in the DFT code, Os's d orbitals hold 5.39 electrons, and dxy + dx²−y² − (dxz + dyz)/2 − dz² is −0.03, with z along the axis of Vzz. These counts move charge from anions to cations, so they compare only between sites with like neighbours, and to about 0.03 electron. A positive imbalance makes Vzz more positive, but uneven p orbitals, which aren't counted, often outweigh it.", "Where the asymmetry is near 1, Vzz's sign and axis say little.", "The remaining notes are on the crystal's structure and ground state.", "Without a U, the gap in r²SCAN of a compound with moments on an open d shell can be several times too narrow."]}, "run_times": {"this_property": ["r²SCAN single point with electric field gradients (24 atoms, 96 k-points, spin-polarised): 80 s on 16 vCPUs (Intel Xeon).", "r²SCAN single point (24 atoms, 96 k-points, spin-polarised): 44 s on 16 vCPUs (Intel Xeon).", "Together these used 33 vCPU-minutes."]}}